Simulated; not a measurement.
{"formula": "C9H9Cl3", "space_group": "P-1", "property": "effective masses", "method": {"name": "r²SCAN+rVV10 without spin–orbit coupling or phonons, as the bare bands' conductivity masses, averaged over each edge's carriers at 300 K", "program": "The DFT code and BoltzTraP2 26.3.1"}, "notes": ["A carrier's mass is the harmonic mean over directions.", "The distance to the next band is the least at one k-point, among the states within 0.1 eV of the edge.", "Coordinates of k are in the reciprocal axes of the conventional cell.", "The remaining notes are on the crystal's structure and ground state.", "In a crystal of molecules, the gap in r²SCAN+rVV10 was typically 35 to 45% narrower than by G₀W₀ in our tests."], "caution": "Some of these results are doubtful; see the notes after them.", "structure": {"cell": {"a": 7.296, "b": 8.668, "c": 8.713, "alpha": 120.04, "beta": 107.97, "gamma": 92.19}, "sites": [["C", "2i", 0.2176, 0.2118, 0.1092], ["C", "2i", 0.2356, 0.3334, 0.312], ["C", "2i", 0.2423, 0.5205, 0.3913], ["C", "2i", 0.2461, 0.2712, 0.4337], ["C", "2i", 0.2561, 0.3813, 0.622], ["C", "2i", 0.2582, 0.6423, 0.5791], ["C", "2i", 0.2606, 0.3016, 0.7402], ["C", "2i", 0.2617, 0.5656, 0.6879], ["C", "2i", 0.2721, 0.8429, 0.6635], ["H", "2i", 0.0922, 0.226, 0.0133], ["H", "2i", 0.1257, 0.1952, 0.6733], ["H", "2i", 0.1468, 0.8823, 0.7059], ["H", "2i", 0.1974, 0.0688, 0.0651], ["H", "2i", 0.2758, 0.8815, 0.5635], ["H", "2i", 0.2732, 0.4053, 0.8839], ["H", "2i", 0.3494, 0.2504, 0.0901], ["H", "2i", 0.3853, 0.2366, 0.7504], ["H", "2i", 0.406, 0.9228, 0.7933], ["Cl", "2i", 0.2286, 0.6017, 0.2422], ["Cl", "2i", 0.246, 0.0414, 0.3502], ["Cl", "2i", 0.2748, 0.7138, 0.921]], "relaxed_in": "r²SCAN+rVV10", "starting_structure": "a measured one from the Crystallography Open Database"}, "values": {"electron_mass_mₑ": 2.6, "electron_masses_by_direction_mₑ": {"at 3° from b": 1.6, "at 18° from the normal to the ab plane": 2.5, "at 4° from the normal to the bc plane": 7.7}, "electron_density_of_states_mass_mₑ": 3.6, "effective_density_of_conduction_states_at_300_K_per_cm3": 1.7e+20, "conduction_bottom_at": "Γ", "distance_to_the_next_conduction_band_eV": 0.04, "hole_mass_mₑ": 7.4, "hole_masses_by_direction_mₑ": {"at 9° from a": 4.4, "at 9° from c": 7.0, "at 2° from the normal to the ac plane": 30}, "hole_density_of_states_mass_mₑ": 9.2, "effective_density_of_valence_states_at_300_K_per_cm3": 7e+20, "valence_top_at": "near k = (0.48, 0.03, −0.22)", "distance_to_the_next_valence_band_eV": 0.01}, "ground_state": {"method": "r²SCAN+rVV10", "program": "dft", "energy_above_hull_meV_per_atom": 119, "magnetic_order": "none"}, "notes_on_the_results": {"notes": ["HSE06 puts the conduction bottom near k = (0.33, −0.56, 0.33), so the electrons' masses may differ from these."], "on_the_method": {"known_error": "We have no test on crystals of molecules or on bands as narrow as its holes', whose masses depend strongly on the functional, and whose real carriers often hop as small polarons."}}, "run_times": {"this_property": ["r²SCAN+rVV10 single point with band energies, 6 runs (42 atoms, 24 k-points): from 6 s (bands at 1 k-point) to 31 s (bands at 320 k-points) on 16 vCPUs, summing to 2.1 min.", "BoltzTraP2, band interpolation and Boltzmann transport (42 atoms, 10 bands, 596 irreducible k-points): 7 s on 4 vCPUs (AMD EPYC).", "Together these used 35 vCPU-minutes."]}}